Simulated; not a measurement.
{"formula": "NaAg3F4", "space_group": "Pmmn", "property": "orbital make-up of the electronic states", "method": {"name": "r²SCAN, with Löwdin's projections of the states", "program": "our DFT code", "known_error": "In our tests on 61 crystals, our DFT code and VASP agreed within 0.05 eV on a centre and 1 point on a share nine times in ten, but another choice of orbitals often changes a share by 10 to 60% of itself, and typically moves a centre by 0.1 eV, or by 0.3 for an early metal's d and 0.7 for a metal's p."}, "notes": ["Our DFT code projects the states on free atoms' orbitals, made orthogonal by Löwdin's method, and our own script averages over energy, so counts and shares are approximate.", "A shell's centre is the mean energy of the middle 80% of its filled states, over all its element's atoms, and its marks are the means around their 10% and 90% points. Its count includes its share of the bonds, so a formally empty shell has one too.", "What a shell has below the lowest energy that is counted, as in the 2s bands of N, O and F, is left out, so its count can be short.", "Energies are from the valence-band top, and states are counted down to −12 eV. A shell may have gaps between its marks, so its centre is a mean and needn't be a level. Weight in a distant band can pull a mark far out, and the centre too.", "The shares of the highest filled and the lowest empty state are means over any states that are degenerate with them. Those within 0.3 eV can differ, since a flatter band nearby can outweigh that state.", "The remaining notes are on the crystal's structure and ground state.", "r²SCAN puts Cu's and Ag's filled d levels too high, so such a compound's gap is typically 1 to 2 eV too narrow, and can close."], "caution": "Some of these results are doubtful; see the notes after them.", "values": {"filled_shells": {"Ag 4d": {"electrons_per_atom": 9.9, "centre_eV": -1.6, "lower_mark_eV": -3.6, "upper_mark_eV": -0.6}, "F 2p": {"electrons_per_atom": 5.7, "centre_eV": -3.99, "lower_mark_eV": -4.9, "upper_mark_eV": -1.5}}, "shares_within_0.3_eV_of_the_valence_band_top_percent": {"Ag 4d": 70, "F 2p": 29, "the rest": 1}, "shares_within_0.3_eV_of_the_conduction_band_bottom_percent": {"F 2p": 7, "Ag 4d": 6, "the rest": 87}, "shares_of_the_highest_filled_state_percent": {"Ag 4d": 68, "F 2p": 31, "the rest": 1}, "shares_of_the_lowest_empty_state_percent": {"Ag 4d": 7, "F 2p": 5, "the rest": 88}}, "structure": {"origin_choice": 2, "cell": {"a": 4.777, "b": 7.016, "c": 7.66}, "sites": [["Na", "2a", 0.25, 0.25, 0.1921], ["Ag", "2b", 0.25, 0.75, 0.1174], ["Ag", "4e", 0.25, 0.0461, 0.651], ["F", "2a", 0.25, 0.25, 0.907], ["F", "2b", 0.25, 0.75, 0.813], ["F", "4e", 0.25, 0.5131, 0.3482]], "relaxed_in": "r²SCAN", "starting_structure": "a calculated one from the Alexandria database"}, "ground_state": {"method": "r²SCAN", "program": "our DFT code", "energy_above_hull_meV_per_atom": 79, "magnetic_order": "none"}, "notes_on_the_results": {"notes": ["The rest of the states lies in shells that aren't named, such as most elements' outer s, or in no orbital, as between the atoms. At the conduction-band bottom it is so large that the named shells are a poor description. Most metals' empty p shells aren't projected on, so their neighbours' counts and shares take in part of that weight."]}, "run_times": {"this_property": ["Our DFT code, r²SCAN single point with density of states (16 atoms, 96 k-points, 768-point k-mesh for the density of states): 25 s on 16 vCPUs (Intel Xeon)."]}}